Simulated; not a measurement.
{"formula": "Sr2AgGeSi2", "space_group": "Fmmm", "property": "Bader charges", "method": {"name": "r²SCAN, with Bader's analysis of the density", "program": "our DFT code", "known_error": "In our tests on over 100 crystals, our DFT code's and VASP's mean charges of an element differed by 0.01 e in the median, and by about 0.3 e at most, in perchlorates, where our DFT code's match a calculation with all the electrons."}, "notes": ["A Bader charge is not an oxidation state: in a salt it's usually smaller, and in an alloy it also counts how the atoms share the space.", "Our own script averages the atoms' charges, and gives any maximum of the density on a bond between two like atoms of a non-metal or metalloid to those atoms.", "Electrons between the atoms, as in an electride, count as an atom's unless the density has a maximum there."], "values": {"mean_charges_e": {"Sr": 1.4, "Ag": -0.66, "Ge": -0.95, "Si": -0.59}, "mean_basin_volumes_Å3": {"Sr": 19.8, "Ag": 26.6, "Ge": 28.6, "Si": 25.7}}, "structure": {"cell": {"a": 8.536, "b": 9.283, "c": 14.747}, "sites": [["Sr", "8f", 0.25, 0.25, 0.25], ["Sr", "8h", 0, 0.2462, 0], ["Ag", "8i", 0, 0, 0.3377], ["Ge", "8i", 0, 0, 0.1623], ["Si", "16n", 0.246, 0, 0.0797]], "relaxed_in": "r²SCAN", "starting_structure": "a calculated one from the Open Quantum Materials Database"}, "ground_state": {"method": "r²SCAN", "program": "our DFT code", "energy_above_hull_meV_per_atom": 1, "magnetic_order": "none"}, "run_times": {"this_property": ["Our DFT code, r²SCAN single point with Bader charges (12 atoms, 360 k-points): 12 s on 16 vCPUs (AMD EPYC)."]}}